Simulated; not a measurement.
{"formula": "NdV2O6(IO3)", "space_group": "Pbcm", "property": "band gap", "method": {"name": "HSE06, without phonons or spin–orbit coupling, but for the values that name the coupling", "program": "our DFT code", "known_error": "In our tests on 25 oxides of early transition metals to which it gave 2 to 4 eV, HSE06 missed the measured gap, mostly an edge of absorption, by 0.4 eV on average, and was usually too wide."}, "notes": ["HSE06's band edges were sought on its k-mesh, at points where the ground state's bands lie at or near their edges, and where its own levels pointed to a narrower gap. So a place that symmetry doesn't fix is usually taken from those bands, and is only rough.", "Real 4f levels can lie within the gap, and absorb light below it.", "Coordinates of k are in the reciprocal axes of the conventional cell.", "The remaining notes are on the crystal's structure and ground state.", "Nd is calculated as trivalent, with its 4f electrons held in the core, so their moment and levels are left out. Its PAW file is pslibrary's, regenerated with an added f projector that was set by agreement with VASP.", "The ground state's values with spin–orbit coupling are our DFT code's without it, plus the changes that VASP finds in r²SCAN, since our DFT code can't add it with our PAW files that hold 4f electrons in the core."], "caution": "Some of these results are doubtful; see the notes after them.", "structure": {"cell": {"a": 7.03, "b": 14.463, "c": 7.221}, "sites": [["Nd", "4d", 0.1486, 0.0476, 0.25], ["V", "4c", 0.4645, 0.25, 0], ["V", "4d", 0.1804, 0.7715, 0.25], ["I", "4d", 0.2971, 0.4445, 0.25], ["O", "4c", 0.7397, 0.25, 0], ["O", "4d", 0.0108, 0.6942, 0.25], ["O", "4d", 0.083, 0.8751, 0.25], ["O", "4d", 0.4682, 0.779, 0.25], ["O", "4d", 0.4749, 0.9993, 0.25], ["O", "8e", 0.1741, 0.5109, 0.0704], ["O", "8e", 0.3309, 0.1584, 0.0446]], "relaxed_in": "r²SCAN", "starting_structure": "a measured one from the Crystallography Open Database"}, "values": {"band_gap_eV": 3.9, "gap_type": "indirect", "valence_top_at": "Γ", "conduction_bottom_at": "near k = (0.05, 0, 0.38)", "least_direct_gap_eV": 3.94, "least_direct_gap_at": "near k = (0, 0, 0.33)", "band_gap_with_spin_orbit_eV": 3.9, "least_direct_gap_with_spin_orbit_eV": 3.94}, "ground_state": {"method": "r²SCAN", "program": "our DFT code", "energy_above_hull_meV_per_atom": 0, "band_gap_eV": 2.78, "band_gap_with_spin_orbit_eV": 2.78, "magnetic_order_without_4f_moments": "none"}, "notes_on_the_results": {"notes": ["Spin–orbit coupling doesn't change the gap in VASP's r²SCAN on this structure, and so is taken not to change HSE06's. That is only an estimate. The least direct gap with it is estimated in the same way. The coupling can't be added in our DFT code, since our PAW files with 4f electrons in the core are only scalar-relativistic."]}, "run_times": {"this_property": ["Our DFT code, HSE06 single point with band energies (52 atoms, 18 k-points, bands at 7 k-points): 19 min on 32 vCPUs (Intel Xeon)."]}}